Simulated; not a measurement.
{"formula": "Sr4As2O", "space_group": "I4/mmm", "property": "point defect", "of": {"defect": "interstitial Sr"}, "method": {"name": "r²SCAN+rVV10 supercell at one k-point, searched from several starting structures in PBEsol, relaxed in VASP, given its energies by single points in our DFT code, corrected for its size, and set against HSE06's band edges", "program": "VASP 6.6.1 for the supercells' structures, with our DFT code for their energies, our DFT code for the band edges and the permittivity, and pydefect 0.10.1 for the correction", "known_error": "This sort of defect wasn't checked systematically, but donors' levels deeper than 0.1 eV were 0.4 eV from measured ones on average, and anion vacancies' 0.6 eV; formation energies were 0.5 eV off for Schottky and Frenkel pairs, nearly all in halides, and a like calculation of neutral oxygen vacancies was 0.8 eV off. All those tests but the oxygen vacancies' had VASP's energies for the supercells, and not our DFT code's. The cells weren't relaxed again in our DFT code, which would usually change the energies only slightly."}, "notes": ["Charges from +2 to 0 were calculated, in a supercell of 56 atoms whose images lie 9.7 Å apart. There, at one mean-value k-point, away from Γ, VASP relaxed seven defect structures with PBEsol, and then, with r²SCAN+rVV10, the best at each charge that the defect held. A relaxation stops, often at its first step in the second functional, once it is predicted to gain under 4 meV more in the first or 8 meV in the second, and that gain is counted. One that runs out of steps may have up to 50 meV left. The size correction (after Kumagai and Oba) uses a static permittivity of 25 to 44 by axis.", "Only its likeliest places were calculated, so a lower one may have been missed. Only the nearest neighbours are listed, so longer bonds may be left out.", "The remaining notes are on the crystal's structure and ground state.", "The gap in r²SCAN+rVV10 is typically 20 to 30% too narrow, by our tests."], "caution": "Some of these results are doubtful; see the notes after them.", "structure": {"cell": {"a": 4.827, "c": 16.284}, "sites": [["Sr", "4c", 0, 0.5, 0], ["Sr", "4e", 0, 0, 0.1731], ["As", "4e", 0, 0, 0.364], ["O", "2a", 0, 0, 0]], "relaxed_in": "r²SCAN+rVV10", "starting_structure": "a calculated one from the Materials Project"}, "values": {"host_band_gap_eV": 1.83, "stable_charges": [2, 1, 0], "further_charges_may_be_stable": true, "transition_levels": [{"charges": "+2/+1", "above_valence_band_eV": 1.81, "below_conduction_band_eV": 0.02, "kind": "shallow donor"}, {"charges": "+1/0", "above_valence_band_eV": 1.82, "below_conduction_band_eV": 0.01, "kind": "shallow donor"}], "formation_energy_with_fermi_level_at_valence_band_top_eV": {"+2": -1.38, "+1": 0.43, "0": 2.25}, "formation_energy_with_fermi_level_in_mid_gap_eV": 0.45, "growth_for_these_energies": {"favours_the_defect": "most", "chemical_potentials_from_elements_at_0_K_eV": {"Sr": 0.0}, "in_equilibrium_with": ["elemental Sr"]}, "opposite_growth": {"chemical_potentials_from_elements_at_0_K_eV": {"Sr": -1.9}, "in_equilibrium_with": ["solid SrO from the Materials Project", "solid SrAs from the Materials Project"], "adds_to_formation_energy_eV": 1.9}}, "ground_state": {"method": "r²SCAN+rVV10", "program": "our DFT code", "energy_above_hull_meV_per_atom": 0, "magnetic_order": "none"}, "notes_on_the_results": {"notes": ["Aligned by the mean electrostatic potential, HSE06's valence-band top lies 0.24 eV below r²SCAN+rVV10's, and its conduction-band bottom 0.10 eV above r²SCAN+rVV10's, whose gap is 1.49 eV with the supercell's settings. Unless it is said below, a deep level stays put while those edges move, so its depth changes by that edge's shift.", "The formation energies and levels are from single points in our DFT code with r²SCAN+rVV10, at the same k-point, on the structures that VASP relaxed: the perfect cell's and the defect's at charges of +2, +1 and 0. The elements' energies are our DFT code's too, as the chemical potentials are. The structures, the spins, the orbitals that decide which states count and the band masses are VASP's. So are r²SCAN's own gap and band edges above.", "The level (+2/+1) is shallow: no deeper state of its electron was found by a search that began in PBEsol, and a hydrogen-like model with a calculated band mass of 0.3 free-electron masses binds it by roughly 0.018 eV. The level (+1/0) is shallow: no deeper state of its electron was found by a search that began in PBEsol, and a hydrogen-like model with a calculated band mass of 0.3 free-electron masses binds it by under 0.01 eV.", "At a charge of +2, it has 4 As at 3.01 Å and 4 Sr at 3.23 Å.", "At a charge of 0 it or the atoms near it can rearrange, but the best such structure that was found misses being stable by 0.52 eV where it comes nearest: it has 4 As at 3.04 Å and 4 Sr at 3.18 to 3.21 Å.", "No run was made at a negative charge, since the search stops where PBEsol shows no level of the defect's own for more electrons, so such a state isn't ruled out.", "O₂ is taken as no richer than at 1000 K and 1 bar, and all else is at 0 K. With the Fermi level less than 0.69 eV above the valence-band top its energy is below zero, so it would form until it had pushed the Fermi level back."]}, "run_times": {"this_property": ["Our DFT code, r²SCAN single point, 2 runs (7 atoms): 6 s (75 k-points) and 7 s (243 k-points) on 4 vCPUs (AMD EPYC).", "Our DFT code, r²SCAN single point with band energies, 2 runs (7 atoms, 75 k-points): 6 s (bands at 6 k-points) and 13 s (bands at 39 k-points) on 4 vCPUs (AMD EPYC).", "Our DFT code, HSE06 single point with band energies (7 atoms, 75 k-points, bands at 1 k-point): 24 s on 16 vCPUs (AMD EPYC).", "Our DFT code, r²SCAN single point with band energies (7 atoms, 147 k-points, bands at 4 k-points): 8 s on 4 vCPUs (AMD EPYC).", "Our DFT code, r²SCAN DFPT Γ-point phonons, permittivity and Born charges with their ground state (7 atoms, 72 k-points, further k-points of its own for the field's response): 18 s on 16 vCPUs (AMD EPYC).", "Our DFT code, r²SCAN DFPT Γ-point phonons with their ground state (7 atoms, 392 k-points): 32 s on 16 vCPUs (AMD EPYC).", "pydefect, finite-size charge corrections, 8 runs: 2 to 3 s each on 4 vCPUs (AMD EPYC), summing to 18 s.", "Our DFT code, r²SCAN+rVV10 single point, 4 runs (1 k-point): from 27 s (57 atoms) to 59 s (57 atoms, spin-polarised, charged cell) on 4 vCPUs (Intel Xeon), summing to 2.5 min.", "Our DFT code, r²SCAN+rVV10 single point with band energies (7 atoms, 147 k-points, bands at 4 k-points): 19 s on 4 vCPUs (Intel Xeon).", "Its runs, timed or not, include those on the perfect crystal, and any on an element, but not those behind its hull of competing phases."]}}